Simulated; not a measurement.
{"formula": "IrCu2Ga8", "space_group": "C2/m", "property": "orbital make-up of the electronic states", "method": {"name": "r²SCAN, with Löwdin's projections of the states", "program": "our DFT code", "known_error": "In our tests on 61 crystals, our DFT code and VASP agreed within 0.05 eV on a centre and 1 point on a share nine times in ten, but another choice of orbitals often changes a share by 10 to 60% of itself, and typically moves a centre by 0.1 eV, or by 0.3 for an early metal's d and 0.7 for a metal's p."}, "notes": ["Our DFT code projects the states on free atoms' orbitals, made orthogonal by Löwdin's method, and our own script averages over energy, so counts and shares are approximate.", "A shell's centre is the mean energy of the middle 80% of its filled states, over all its element's atoms, and its marks are the means around their 10% and 90% points. Its count includes its share of the bonds, so a formally empty shell has one too.", "Energies are from the Fermi level, and states are counted down to −12 eV, or −17 for Ga 4s and Ga 4p. A shell may have gaps between its marks, so its centre is a mean and needn't be a level. Weight in a distant band can pull a mark far out, and the centre too.", "Densities of states are of both spins, and are converged to about 5%, except beside narrow peaks and in dips. Those at the Fermi level are averaged over about 0.1 eV, so beside a steep edge they take in its tail.", "The rest of the states lies in shells that aren't named, such as most elements' outer s, or in no orbital, as between the atoms. Most metals' empty p shells aren't projected on, so their neighbours' counts and shares take in part of that weight.", "These states are calculated without spin–orbit coupling, which would split Ir 5d."], "structure": {"cell": {"a": 16.835, "b": 4.038, "c": 5.33, "beta": 100.78}, "sites": [["Ir", "2a", 0, 0, 0], ["Cu", "4i", 0.3045, 0, 0.3765], ["Ga", "4i", 0.1228, 0, 0.7956], ["Ga", "4i", 0.135, 0, 0.3224], ["Ga", "4i", 0.2867, 0, 0.8676], ["Ga", "4i", 0.4955, 0, 0.725]], "relaxed_in": "r²SCAN", "starting_structure": "a calculated one from the Alexandria database"}, "values": {"filled_shells": {"Ir 5d": {"electrons_per_atom": 8.1, "centre_eV": -3.36, "lower_mark_eV": -5.7, "upper_mark_eV": -1.5}, "Cu 3d": {"electrons_per_atom": 9.7, "centre_eV": -3.46, "lower_mark_eV": -4.4, "upper_mark_eV": -2.6}, "Ga 4s": {"electrons_per_atom": 1.1, "centre_eV": -6.44, "lower_mark_eV": -10.3, "upper_mark_eV": -1.7}, "Ga 4p": {"electrons_per_atom": 2.1, "centre_eV": -4.23, "lower_mark_eV": -9.1, "upper_mark_eV": -0.8}}, "states_at_the_fermi_level_per_eV_per_atom": 0.28, "mean_states_per_eV_per_atom_in_ranges_from_the_fermi_level": {"−1.5 to 0 eV": 0.34, "−0.3 to 0 eV": 0.3, "0 to 0.3 eV": 0.28, "0 to 1.5 eV": 0.29}, "shares_at_the_fermi_level_percent": {"Ga 4p": 59, "Ga 4s": 17, "Ir 5d": 9, "Cu 3d": 8, "the rest": 7}, "states_at_the_fermi_level_per_eV_per_atom_of_its_element": {"Ir 5d": 0.28, "Cu 3d": 0.12, "Ga 4s": 0.066, "Ga 4p": 0.23}}, "ground_state": {"method": "r²SCAN", "program": "our DFT code", "energy_above_hull_meV_per_atom": 102, "magnetic_order": "none"}, "notes_on_the_results": {"notes": ["Within 1.5 eV of the Fermi level the density of states, per eV and atom and averaged over about 0.1 eV, is highest (0.38) at −1.20 eV. Within 1.5 eV of the Fermi level it is lowest (0.25) at +1.05 eV."]}, "run_times": {"this_property": ["Our DFT code, r²SCAN single point with density of states (11 atoms, 567 k-points, 3,757-point k-mesh for the density of states): 2.0 min on 16 vCPUs (Intel Xeon)."]}}